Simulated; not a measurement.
{"formula": "Rb2Li2US4", "space_group": "C2/m", "property": "refractive index and optical absorption", "method": {"name": "r²SCAN+rVV10 by independent particles, moved to HSE06's gap, without excitons, local fields, phonons or spin–orbit coupling", "program": "dft", "known_error": "We have no test on magnets, and in our tests on 54 other crystals with direct gaps over 1.2 eV, it missed the refractive index measured below the gap by 3% on average."}, "notes": ["Spin–orbit coupling, which is left out, splits a partly filled f shell, and may change the gap and this spectrum markedly.", "The onsets share the error of HSE06's gap. We have no test on such magnets, and in our tests on four magnetic dioxides of actinides HSE06 missed the measured gap by 0.3 eV on average.", "The remaining notes are on the crystal's structure and ground state.", "A partly filled 5f shell has several states in r²SCAN, and a calculation can end in one that is up to 0.1 eV per atom above the lowest, with another gap and another ranking of the magnetic orders.", "The ground state's moments on uranium are the spins alone, without the orbital moments that spin–orbit coupling brings. The real moments on uranium, and their order, may be quite different, or they may vanish.", "r²SCAN puts the filled 5f levels of uranium too high and the empty ones too low, so the real gap may be much wider than r²SCAN's.", "With spin–orbit coupling a gap in r²SCAN+rVV10 is usually too narrow, so it needn't be nearer the real one than the gap without.", "r²SCAN+rVV10 can choose the wrong magnetic order, or give one to a crystal that really has none."], "caution": "Some of these results are doubtful; see the notes after them.", "values": {"refractive_index_at_long_wavelengths": 2.02, "electronic_permittivity": 4.07, "refractive_index_at_589_nm": 2.09, "refractive_index_at_589_nm_by_polarisation": {"at 7° from c": 2.01, "nearly perpendicular to the bc plane": 2.1, "at 3° from b": 2.16}, "birefringence_at_long_wavelengths": 0.113, "birefringence_at_589_nm": 0.15, "abbe_number": 17, "onset_of_direct_absorption_at_1_per_μm_eV": 2.89, "onset_above_band_gap_eV": 0.02, "onset_of_direct_absorption_at_10_per_μm_eV": 3.73, "direct_absorption_at_589_nm_per_μm": 0, "efficiency_of_an_ideal_solar_cell_0.5_μm_thick_by_direct_absorption_percent": 4.6}, "structure": {"cell": {"a": 14.838, "b": 4.121, "c": 7.611, "beta": 109.72}, "sites": [["Rb", "4i", 0.1376, 0, 0.5626], ["Li", "4i", 0.3182, 0, 0.0128], ["U", "2a", 0, 0, 0], ["S", "4i", 0.1927, 0, 0.1587], ["S", "4i", 0.4823, 0, 0.2259]], "relaxed_in": "r²SCAN+rVV10", "starting_structure": "a calculated one from the Alexandria database"}, "ground_state": {"method": "r²SCAN+rVV10", "program": "dft", "energy_above_hull_meV_per_atom": 0, "magnetic_order": "antiferromagnetic"}, "notes_on_the_results": {"notes": ["Every transition is moved up by 1.89 eV, which makes the least direct gap 2.89 eV, as in HSE06. The band gap in HSE06 is 2.86 eV, and without phonons nothing is absorbed between the two.", "The transition across r²SCAN+rVV10's least direct gap is forbidden or nearly so: its Kane energy 2|p|²/m is under 0.01 eV. The first transition at that point whose mean Kane energy is 1 eV or more lies 2.89 eV higher.", "Some polarisation reaches 1 per μm at 2.89 eV, and at 3.05 eV all of them do, a spread of 0.16 eV. The first polarisation lies at 5° from b and the last at 31° from a, 68° apart.", "Up to 10 eV, the mean ε₂, smoothed by 0.1 eV, has peaks of 0.34 at 3.1 eV, 1.1 at 3.8 eV, 4.9 at 7.4 eV and 5.6 at 9.3 eV.", "Sunlight (AM1.5G) offers 2.7 mA/cm² above the band gap of 2.86 eV, of which a film 500 nm thick on a mirror, with no reflection at its front, absorbs 2.0. With only the radiative loss of a perfect absorber with that gap, a film's efficiency would be 4.6%. That is as uncertain as the absorption near the edge.", "The shift exceeds the gap that it corrects, so the strength of the absorption near the edge is uncertain. Where that absorption is strong, the index is uncertain too, even at long wavelengths. In a magnet one shift for all transitions is crude, and those within an ion's own shell, which colour many such crystals, are missing. Its magnetic order, with its orbitals, has less symmetry than the given structure, and so adds to any difference between polarisations. Domains, or warmth, would average that part out. With uranium, spin–orbit coupling could lower the edge by anything from almost nothing to about 1.2 eV, and no value from this spectrum is corrected for that. If p, d or f levels of uranium form a band edge, spin–orbit coupling mixes them, which can brighten a weak or forbidden transition, though not one that parity forbids, and can shrink the spread between polarisations. r²SCAN+rVV10 misplaces the f levels of uranium, so the transitions from or to them are unreliable."]}, "run_times": {"this_property": ["HSE06 single point with band energies, with its SCF unconverged, 2 runs (36 atoms, 9 k-points, bands at 7 k-points, spin-polarised): 3.4 to 5.4 min each on 32 vCPUs (Intel Xeon).", "PBEsol+U single point, 2 runs (36 atoms, 4 k-points, spin-polarised): 69 s to 14 min each on 4 vCPUs (Intel Xeon).", "PBEsol+U search for the lowest filling of the orbitals (36 atoms, 4 k-points, spin-polarised, light settings): 22 min on 4 vCPUs (Intel Xeon).", "HSE06 single point with band energies (36 atoms, 9 k-points, bands at 7 k-points, spin-polarised): 22 min on 32 vCPUs (AMD EPYC).", "r²SCAN+rVV10 single point with independent-particle optics, with its SCF unconverged, 4 runs (36 atoms, 50 k-points, spin-polarised): from 7.7 min to 36 min (both of those: 1 k-point for the optics, 101 empty bands) on 16 vCPUs, summing to 80 min.", "r²SCAN+rVV10 single point with independent-particle optics, 2 runs (36 atoms, 50 k-points, spin-polarised): 21 min (1 k-point for the optics, 101 empty bands) and 1.9 h (208 empty bands, k·p interpolation between the k-points) on 32 vCPUs (Intel Xeon).", "Together these used 113 vCPU-hours."]}}